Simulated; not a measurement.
{"formula": "YCuS2", "space_group": "P2_12_12_1", "property": "quasiparticle band gap", "method": {"name": "G₀W₀ from r²SCAN with the DFT code's correction for the incomplete basis, without phonons or spin–orbit coupling, but for the values that name the coupling", "program": "The DFT code, with the basis correction from", "known_error": "In our tests on 40 compounds of Cu, G₀W₀ from r²SCAN with the basis correction and the self-energy's diagonal alone missed 26 measured band gaps by 0.3 eV on average (by 14% in the median) and by 0.8 at worst, and was too wide in 6 and too narrow in 20. It lay from 0.19 eV below to 0.78 eV above the 14 measured optical gaps, which excitons can lower, and differed from them by 7% in the median. Spin–orbit coupling was included in those tests."}, "notes": ["For the gap with spin–orbit coupling, each band edge is moved as the coupling moves it in r²SCAN.", "Excitons absorb light below this gap: by some tens of meV in a covalent semiconductor, by up to several tenths of an eV in an oxide, and by 1 to 4 eV where molecular ions or separate groups, such as NO₂⁻ or VO₄³⁻, hold them."], "caution": "The crystal's structure or ground state is in some doubt; see the notes after the results.", "structure": {"cell": {"a": 4.21, "b": 6.058, "c": 12.557}, "sites": [["Y", "4a", 0.2272, 0.1864, 0.1233], ["Cu", "4a", 0.0061, 0.311, 0.6286], ["S", "4a", 0.2266, 0.1126, 0.7766], ["S", "4a", 0.2331, 0.5242, 0.9803]], "relaxed_in": "r²SCAN", "starting_structure": "a calculated one from the Materials Cloud three-dimensional crystals database, as copied in the data set Massive Atomic Diversity"}, "values": {"band_gap_eV": 2.25, "gap_type": "direct", "valence_top_at": "Γ", "conduction_bottom_at": "Γ", "least_direct_gap_eV": 2.25, "numerical_error_eV": 0.25, "quasiparticle_weight_at_valence_top": 0.71, "quasiparticle_weight_at_conduction_bottom": 0.79, "gap_between_the_same_states_in_r²SCAN_eV": 1.34, "gap_between_the_same_states_with_bare_exchange_eV": 10.3, "band_gap_with_spin_orbit_eV": 2.24, "gap_type_with_spin_orbit": "direct, or nearly so", "least_direct_gap_with_spin_orbit_eV": 2.24}, "ground_state": {"method": "r²SCAN", "program": "dft", "energy_above_hull_meV_per_atom": 52, "band_gap_eV": 1.34, "magnetic_order": "none"}, "notes_on_the_results": {"notes": ["On 48 k-points, with the screening and the empty bands cut off at 100 eV, G₀W₀'s gap is an unconverged 1.77 eV between the final edge states. Extrapolating the mesh, from 18 and 48 points, changes that by 0.00 eV. The DFT code's own correction for the incomplete basis, taken from two further runs on that finer mesh, one without it and one with it and with the program's own choice of bands and screening cutoff, changes it by +0.48 eV. The numerical error is about ±0.25 eV, mostly from the basis. The basis's share of that error isn't measured for this crystal, but is taken as 40% of the correction, and at least 0.25 eV.", "The compact d levels of Cu converge very slowly with the basis in GW, so where they form a band edge, the gap rests on the DFT code's correction for that basis, and may be off by a few tenths of an eV.", "Spin–orbit coupling changes r²SCAN's gap by under 0.02 eV.", "As is usual, this G₀W₀ takes only the self-energy's diagonal, and linearises the quasiparticle equation. The weights Z are from the runs without the basis correction.", "The DFT code gives the quasiparticle levels and their correction for the basis, and our own scripts extrapolate them in k-points and interpolate them onto a denser mesh of k-points.", "The remaining notes are on the crystal's structure and ground state.", "The crystal lies 52 meV per atom above another structure of this formula, one from the Materials Project in space group Pnma."]}, "run_times": {"this_property": ["G₀W₀@r²SCAN quasiparticle energies with their ground state (16 atoms, 18 k-points, 811 bands, 100 eV screening cutoff): 9.7 min on 16 vCPUs (Intel Xeon).", "G₀W₀@r²SCAN quasiparticle energies with their ground state (16 atoms, 48 k-points, 811 bands, 100 eV screening cutoff): 22 min on 60 vCPUs (Intel Xeon).", "r²SCAN single point with band energies, 2 runs (16 atoms, 30 k-points): 18 s (bands at 2 k-points) and 42 s (bands at 16 k-points) on 4 vCPUs (Intel Xeon).", "G₀W₀@r²SCAN quasiparticle energies without the basis correction, with their ground state (16 atoms, 48 k-points, 811 bands, 100 eV screening cutoff): 19 min on 4 vCPUs (Intel Xeon).", "G₀W₀@r²SCAN quasiparticle energies with the basis correction, with their ground state (16 atoms, 48 k-points, 497 bands, 100 eV screening cutoff): 16 min on 4 vCPUs (Intel Xeon).", "r²SCAN+SOC single point with band energies (16 atoms, 30 k-points, with a search for the band edges): 4.1 min on 16 vCPUs (AMD EPYC).", "Together these used 28 vCPU-hours."]}}